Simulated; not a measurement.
{"formula": "V3C2", "space_group": "R-3c", "property": "optical response and colour of a metal", "method": {"name": "r²SCAN", "program": "dft", "known_error": "In our tests on 21 metals, its reflectance near 633 nm missed the measured one by 4 percentage points in the median, but by 19 to 28 in copper, TiN and AuAl₂, and in an earlier test by 38 in VN."}, "notes": ["The spectrum is that of independent particles, without local fields or spin–orbit coupling. The free electrons' damping isn't calculated, but taken as 0.1 eV. The transitions between bands are smeared by 0.1 eV, and their lifetimes, which would smooth peaks and dips, are left out.", "A reflectance is a flat surface's at normal incidence, and the colour is that of its mirror reflection in daylight. They and ε are means over polarisations. The film is free-standing and has that mean ε, and the sunlight is AM1.5G. The sphere is far smaller than the wavelength, and a value for a range is a mean over photon energy.", "The lowest plasmon is taken as the first energy at which ε₁ rises through zero with an ε₂ under 2, or under 5 if that zero is sharp. The strongest peak of energy loss can lie far higher. Over 8 eV ε₁ often grazes zero, so the plasmon can be many eV wide, and another zero could have counted. Its energy hasn't been tested against measurement."], "caution": "The crystal's structure or ground state is in some doubt; see the notes after the results.", "structure": {"cell": {"a": 5.06, "c": 13.755}, "sites": [["V", "18e", 0.321, 0, 0.25], ["C", "12c", 0, 0, 0.157]], "relaxed_in": "r²SCAN", "starting_structure": "a calculated one from the Alexandria database"}, "values": {"unscreened_plasma_energy_of_free_electrons_eV": 3.63, "least_unscreened_plasma_energy_over_polarisations_eV": 2.85, "polarisation_of_plasmon_and_onset": "along c", "lowest_plasmon_eV": 12.88, "interband_onset_eV": null, "reflectance_percent": {"450 nm": 54, "550 nm": 57, "633 nm": 57, "650 nm": 57}, "permittivity_at_633_nm": {"ε1": -0.44, "ε2": 25}, "interband_ε2": {"0.5 eV": 50, "0.75 eV": 50, "1 eV": 44, "1.25 eV": 40, "1.5 eV": 32, "2 eV": 24, "3 eV": 11, "5 eV": 12}, "plasmonic_quality_−ε1/ε2_at_633_nm": 0.02, "colour_CIELAB": {"L*": 80, "a*": 0, "b*": 4, "C*": 4}, "sunlight_absorbed_by_an_opaque_piece_percent": 41, "daylight_through_a_10_nm_film_percent": 21, "width_of_hyperbolic_range_eV": 0.0, "absorption_of_a_small_sphere_in_water_um2_per_um3": {"400 to 700 nm": 15, "700 to 1350 nm": 4.1}, "mean_interband_ε2_from_800_to_2500_nm": 44}, "ground_state": {"method": "r²SCAN", "program": "dft", "energy_above_hull_meV_per_atom": 53, "magnetic_order": "none"}, "notes_on_the_results": {"notes": ["The free electrons' plasma energy is 3.63 eV (2.9 across c and 4.8 along c). The plasmon is given for light polarised along c, where the crystal conducts best. That polarisation's ε₁ first rises through zero at 1.24 eV, but with an ε₂ of 39 that is too damped to count as a plasmon. The lowest zero that is sharp, or has little loss, is the plasmon at 12.88 eV.", "Up to 8 eV, the mean ε₂ of the transitions between bands has a local peak of 15 at 5.8 eV. For light polarised along c, the ε₂ of the transitions between bands is already over 1 at 0.3 eV, the lowest energy that is looked at, so no onset is given. A clear window, in which it stays under 1 just above the plasmon, is looked for only where the plasmon lies under 5 eV.", "At 633 nm, by axis, ε is 2.2 + 23i across c and −5.7 + 28i along c. Depending on the polarisation, it reflects 54% across c and 63% along c, a contrast of 9 points.", "Between 0.5 and 5 eV, a small sphere of it in water absorbs with its most prominent peak at 3.05 eV, where its cross-section for each volume is 27 μm² per μm³ and ε is 0.10 + 11i for the polarisation that absorbs most. By 5 eV that cross-section has risen further, to 37. The sphere's plasmon needs ε₁ near −3.5 and a small ε₂.", "From 0.41 eV to 1.24 eV, ε₁ is negative for one polarisation and positive for another, and that is the widest of several such stretches. But to count as hyperbolic it has to be larger in size than ε₂ in both, and no such range is 0.05 eV wide. Within that stretch it comes nearest at 0.55 eV, where ε is 14 + 62i across c and −18 + 54i along c.", "The remaining notes are on the crystal's structure and ground state.", "Another structure of this formula, one built by analogy with a form of Cr₃C₂, in space group Cmcm, lies 26 meV per atom below the crystal."]}, "run_times": {"this_property": ["r²SCAN single point with independent-particle optics (10 atoms, 9×9×9 k-mesh, 65 empty bands): 19 min on 4 vCPUs (AMD EPYC)."]}}